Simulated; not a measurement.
{"material": "amorphous SiO₂/largely crystalline HfO₂ with an oxide layer of 50% Al and 50% Zr", "family": "dipole layers between amorphous silica and largely crystalline hafnia", "design": {"dopant": "Al", "codopant": "Zr", "share": 50}, "added_cations_1e14_per_cm2": {"Al": 3.63, "Zr": 3.63}, "method": "Learned potentials made this structure. NEP89 quenched the two films, and PET-MAD relaxed them, and then, with every mass set to 25 u, melted the middle of the stack at 5000 K, held it at 3200 K for 4.5 ps, cooled it to 1400 K in 9 ps and then to 100 K, and relaxed it. r²SCAN at 500 eV (PAW, Γ point, dipole correction) then relaxed it for up to 12 steps, towards 0.12 eV/Å. Atoms tagged 0 stayed where the potentials put them, and those tagged 2 moved as one body. The undoped stacks' and crystalline oxides' values were calculated beforehand in the DFT code, with the same PAW files. A threshold shift is the vacuum step of a blank, which is the same stack with a layer of HfO₂, less this stack's.", "check_against_measurements": "This method missed its check: for six elements, differences between mean shifts were 0.32 V off, where 0.25 was allowed and predicting no change gives 0.44. That supports a large change's direction, and not its size. The other quantities are unchecked. Measured with Al alone, in other stacks: +40 mV for each 10¹⁴/cm² (Suarez-Segovia et al., IEEE Electron Device Letters), and +0.12 V for 0.56 nm of its oxide (Zheng et al., IEEE Transactions on Electron Devices, 2022). No measured shift was compared for Zr.", "limits": "There is no silicon channel, gate metal or fixed charge, and the layer was put at the interface by hand. The potentials have no explicit long-range electrostatics. PET-MAD's energies favour large dipoles more than r²SCAN's do, so it probably exaggerates differences between layers. The slab's free faces can set its gap. The melt's height is fixed by an assumed volume for each oxide, which the added thickness mostly repeats.", "note": "This is one small glass. Its step scatters from glass to glass by 0.6 to 1.2 V, depending on the layer, so only the mean of many is a prediction. A state's shares are as the DFT code divides it among the atoms, and another division would give other shares.", "zero_of_the_shifts": "The blank only adds HfO₂ to HfO₂, which should shift nothing, yet its vacuum step lies 0.26 ± 0.05 V from that of the stack with no layer, for an unknown cause. So the zero of these shifts is unsure by about that much, and those from the blank were mostly more negative than the measured ones.", "threshold_shift_of_all_cells_V": {"mean": 0.092, "standard_error": 0.076, "cells": 128, "mean_from_the_stack_with_no_layer": 0.357}, "r2SCAN": {"vacuum_step_hafnia_less_silica_eV": -3.385, "slab_gap_eV": 2.958, "highest_filled_state_shares": {"Si": 0.03, "O": 0.96, "Hf": 0.0, "Zr": 0.0, "Al": 0.01}, "lowest_empty_state_shares": {"Si": 0.0, "O": 0.4, "Hf": 0.6, "Zr": 0.0, "Al": 0.0}, "threshold_shift_V": 1.363, "largest_force_left_eV_per_angstrom": 0.106, "dopants": {"Al": {"effective_coordination_number": 3.89, "oxygen_bond_angstrom": 1.749, "share_of_its_oxygens_on_Si": 0.47, "share_of_its_oxygens_on_Hf": 0.4}, "Zr": {"effective_coordination_number": 4.85, "oxygen_bond_angstrom": 2.061, "share_of_its_oxygens_on_Si": 0.45, "share_of_its_oxygens_on_Hf": 0.5}}, "Si_O_Si_bridges": 40, "oxygens_on_one_Si": 16, "O_O_bonds": 0}, "structure_from_the_learned_potentials": {"cell_angstrom": [10.5, 10.5, 29.0], "elements": "Si O Si O Si O Si Si O O O Si O Si O O O Si O O O O Si O Si O O O O Si O O O O O O Si Si Si Si Si O O O O O Si O O O O O O O O O Si O O O Si Si O O O Si O Si O O Si Si O O Hf Hf O O Hf O Hf O O O O Hf Hf O Hf O Hf O O Hf O O O O O Hf O Hf O O O O Hf O O O O Hf O O Hf O O Hf Hf O O Hf O Hf Hf O Hf O O O Hf O O O Hf O O O O O O Hf Hf O O O Zr Zr O O O O Al O Zr O Al O Zr O O Al Al O O O", "tags": "0101000011111101111111011001100100101110100001111000001000010100110100101212211221211221122211122111212111112212111122111222121212212212221212221111111111111111111111", "positions_angstrom": [[3.743, 9.258, 7.32], [6.479, 4.628, 9.345], [0.996, 9.025, 6.478], [10.451, 0.812, 15.53], [5.669, 6.847, 7.486], [3.729, 0.395, 7.533], [1.188, 6.043, 6.159], [9.689, 3.949, 5.927], [8.036, 10.343, 15.265], [2.342, 8.611, 12.714], [9.16, 4.408, 12.194], [8.728, 1.34, 9.367], [1.518, 7.575, 10.36], [3.46, 4.538, 11.336], [6.398, 7.084, 8.911], [8.614, 6.728, 13.742], [5.505, 0.799, 16.235], [9.855, 3.585, 11.056], [0.189, 4.503, 9.969], [8.986, 0.171, 10.439], [2.692, 3.353, 12.125], [0.494, 6.795, 12.652], [3.985, 4.706, 6.28], [5.388, 1.292, 13.696], [4.487, 1.31, 15.065], [5.349, 4.508, 5.354], [6.988, 3.467, 7.188], [8.793, 2.74, 10.156], [9.357, 0.609, 13.12], [10.188, 5.199, 8.593], [9.614, 4.097, 7.554], [1.83, 10.157, 10.312], [8.946, 6.193, 8.877], [3.477, 3.138, 6.518], [2.95, 5.973, 11.981], [4.702, 2.614, 8.6], [1.56, 2.435, 12.799], [9.752, 7.708, 13.214], [5.019, 3.92, 9.594], [4.295, 1.884, 7.216], [9.004, 0.969, 14.677], [2.595, 9.152, 6.17], [4.532, 5.652, 7.53], [8.241, 4.316, 5.222], [0.747, 9.041, 8.089], [3.492, 4.657, 9.691], [1.866, 7.221, 11.913], [1.593, 8.511, 16.261], [9.154, 8.703, 12.066], [8.18, 1.117, 6.184], [0.695, 7.567, 5.811], [9.844, 1.242, 8.193], [0.072, 10.287, 5.99], [0.232, 5.026, 5.341], [7.035, 10.421, 12.099], [2.716, 5.594, 5.755], [6.854, 4.629, 6.036], [5.634, 1.477, 6.403], [7.288, 1.22, 8.594], [5.588, 9.26, 14.002], [9.772, 1.103, 6.542], [5.604, 10.361, 12.815], [5.046, 8.304, 6.983], [3.22, 8.6, 8.713], [7.502, 6.335, 11.128], [7.404, 6.008, 9.593], [6.85, 6.189, 6.546], [1.754, 8.859, 9.376], [0.929, 5.877, 7.77], [10.278, 2.436, 5.743], [8.634, 10.217, 11.941], [7.044, 1.832, 7.098], [4.743, 8.096, 16.403], [3.001, 3.01, 21.765], [6.497, 9.304, 15.772], [1.752, 6.502, 23.352], [5.856, 4.757, 23.776], [6.142, 3.119, 18.449], [2.63, 10.178, 19.688], [0.606, 4.753, 23.778], [1.753, 3.004, 23.352], [4.063, 1.332, 20.099], [8.251, 3.004, 21.766], [6.823, 1.102, 19.733], [9.161, 3.01, 18.207], [9.664, 8.252, 22.248], [7.003, 3.005, 23.352], [4.039, 8.183, 20.173], [2.757, 3.026, 19.571], [0.608, 8.253, 23.772], [4.415, 8.256, 22.247], [5.53, 10.006, 21.962], [4.137, 4.721, 19.98], [3.004, 7.13, 16.336], [1.568, 4.707, 19.74], [0.608, 1.255, 23.775], [8.25, 6.508, 21.765], [9.339, 1.213, 20.069], [9.45, 4.845, 20.141], [5.205, 8.202, 18.505], [3.049, 4.758, 23.724], [7.948, 6.47, 19.718], [0.278, 6.501, 21.962], [3.031, 0.693, 15.3], [4.015, 9.962, 18.319], [6.935, 4.738, 20.177], [7.958, 9.884, 19.56], [9.378, 8.153, 19.846], [0.281, 3.005, 21.962], [2.999, 10.004, 21.764], [6.507, 9.793, 17.978], [9.665, 4.753, 22.249], [1.28, 10.259, 18.1], [6.217, 6.231, 18.269], [10.463, 1.337, 18.35], [1.515, 8.394, 19.752], [8.3, 1.258, 23.723], [1.752, 10.003, 23.349], [0.251, 8.531, 18.144], [1.107, 3.144, 17.611], [6.871, 4.663, 16.126], [9.666, 1.255, 22.248], [5.857, 1.255, 23.777], [7.001, 6.506, 23.351], [7.83, 2.898, 19.711], [3.05, 8.255, 23.722], [2.455, 6.571, 19.746], [3.049, 1.256, 23.717], [6.807, 8.178, 19.87], [8.297, 4.756, 23.72], [4.415, 4.756, 22.248], [3.611, 6.728, 18.163], [8.3, 8.255, 23.724], [8.249, 10.006, 21.766], [10.445, 4.734, 18.418], [5.529, 3.005, 21.963], [3.0, 6.505, 21.765], [5.858, 8.258, 23.775], [3.627, 2.575, 17.817], [0.276, 10.004, 21.962], [10.413, 8.733, 14.298], [4.417, 1.255, 22.246], [7.003, 10.005, 23.353], [5.529, 6.507, 21.961], [4.987, 3.857, 11.269], [1.465, 1.49, 19.786], [5.278, 1.18, 18.298], [1.284, 10.042, 14.702], [0.943, 6.545, 18.077], [6.648, 4.693, 13.35], [8.824, 5.958, 17.894], [1.451, 2.942, 14.347], [7.406, 6.115, 16.798], [2.659, 5.25, 15.849], [6.562, 3.425, 14.682], [7.497, 7.732, 16.311], [7.952, 5.568, 12.594], [8.287, 2.395, 14.807], [2.503, 3.312, 15.972], [1.879, 0.792, 12.925], [4.419, 2.957, 15.218], [5.61, 4.701, 19.01], [2.692, 10.13, 11.797], [9.303, 10.074, 18.048], [4.398, 10.297, 11.791], [0.335, 2.519, 11.78]]}, "structure_after_r2SCAN": {"cell_angstrom": [10.5, 10.5, 29.0], "elements": "Si O Si O Si O Si Si O O O Si O Si O O O Si O O O O Si O Si O O O O Si O O O O O O Si Si Si Si Si O O O O O Si O O O O O O O O O Si O O O Si Si O O O Si O Si O O Si Si O O Hf Hf O O Hf O Hf O O O O Hf Hf O Hf O Hf O O Hf O O O O O Hf O Hf O O O O Hf O O O O Hf O O Hf O O Hf Hf O O Hf O Hf Hf O Hf O O O Hf O O O Hf O O O O O O Hf Hf O O O Zr Zr O O O O Al O Zr O Al O Zr O O Al Al O O O", "tags": "0101000011111101111111011001100100101110100001111000001000010100110100101212211221211221122211122111212111112212111122111222121212212212221212221111111111111111111111", "positions_angstrom": [[3.743, 9.258, 7.32], [6.456, 4.625, 9.35], [0.996, 9.025, 6.478], [10.414, 0.573, 15.53], [5.669, 6.847, 7.486], [3.729, 0.395, 7.533], [1.188, 6.043, 6.159], [9.689, 3.949, 5.927], [8.009, 10.073, 15.172], [2.292, 8.513, 12.729], [9.184, 4.281, 12.228], [8.724, 1.31, 9.352], [1.546, 7.502, 10.336], [3.453, 4.448, 11.335], [6.398, 7.084, 8.911], [8.587, 6.6, 13.684], [5.456, 0.454, 16.139], [9.864, 3.518, 11.032], [0.173, 4.488, 9.977], [8.989, 0.117, 10.403], [2.679, 3.274, 12.144], [0.49, 6.652, 12.595], [3.985, 4.706, 6.28], [5.352, 1.024, 13.618], [4.467, 1.046, 14.996], [5.349, 4.508, 5.354], [6.988, 3.467, 7.188], [8.772, 2.7, 10.157], [9.416, 0.408, 13.091], [10.188, 5.199, 8.593], [9.614, 4.097, 7.554], [1.78, 10.078, 10.33], [8.946, 6.193, 8.877], [3.477, 3.138, 6.518], [2.963, 5.891, 11.998], [4.702, 2.614, 8.6], [1.544, 2.294, 12.733], [9.729, 7.55, 13.128], [5.013, 3.902, 9.59], [4.295, 1.884, 7.216], [8.984, 0.727, 14.639], [2.595, 9.152, 6.17], [4.532, 5.652, 7.53], [8.241, 4.316, 5.222], [0.747, 9.041, 8.089], [3.488, 4.635, 9.706], [1.861, 7.114, 11.879], [1.561, 8.153, 16.145], [9.206, 8.56, 11.958], [8.18, 1.117, 6.184], [0.695, 7.567, 5.811], [9.844, 1.242, 8.193], [0.072, 10.287, 5.99], [0.232, 5.026, 5.341], [7.075, 10.237, 12.081], [2.716, 5.594, 5.755], [6.854, 4.629, 6.036], [5.634, 1.477, 6.403], [7.288, 1.22, 8.594], [5.582, 8.979, 13.88], [9.772, 1.103, 6.542], [5.616, 10.108, 12.723], [5.046, 8.304, 6.983], [3.22, 8.6, 8.713], [7.522, 6.264, 11.124], [7.402, 5.995, 9.575], [6.85, 6.189, 6.546], [1.747, 8.811, 9.358], [0.929, 5.877, 7.77], [10.278, 2.436, 5.743], [8.671, 10.073, 11.872], [7.044, 1.832, 7.098], [4.715, 7.785, 16.25], [2.906, 2.612, 21.626], [6.481, 8.993, 15.657], [1.657, 6.104, 23.213], [5.76, 4.359, 23.637], [6.101, 2.732, 18.326], [2.558, 9.818, 19.546], [0.511, 4.355, 23.639], [1.658, 2.606, 23.213], [3.984, 0.955, 19.982], [8.155, 2.606, 21.627], [6.76, 0.721, 19.636], [9.109, 2.617, 18.074], [9.569, 7.854, 22.109], [6.907, 2.607, 23.213], [3.984, 7.761, 20.041], [2.664, 2.656, 19.433], [0.513, 7.855, 23.633], [4.32, 7.858, 22.108], [5.434, 9.608, 21.823], [4.062, 4.342, 19.829], [3.002, 6.805, 16.134], [1.485, 4.336, 19.626], [0.513, 0.857, 23.636], [8.154, 6.11, 21.626], [9.27, 0.817, 19.927], [9.37, 4.453, 20.008], [5.15, 7.833, 18.362], [2.954, 4.36, 23.585], [7.87, 6.092, 19.583], [0.183, 6.103, 21.823], [2.975, 0.514, 15.268], [3.964, 9.585, 18.214], [6.855, 4.353, 20.054], [7.906, 9.502, 19.421], [9.3, 7.763, 19.746], [0.185, 2.607, 21.823], [2.904, 9.606, 21.625], [6.458, 9.453, 17.862], [9.57, 4.355, 22.11], [1.254, 9.902, 17.937], [6.124, 5.854, 18.159], [10.413, 0.951, 18.189], [1.457, 8.038, 19.607], [8.204, 0.86, 23.584], [1.656, 9.605, 23.21], [0.23, 8.165, 17.984], [1.081, 2.774, 17.541], [6.744, 4.322, 16.039], [9.57, 0.857, 22.109], [5.762, 0.857, 23.638], [6.906, 6.108, 23.212], [7.768, 2.515, 19.57], [2.955, 7.857, 23.583], [2.384, 6.203, 19.584], [2.954, 0.858, 23.578], [6.737, 7.802, 19.731], [8.201, 4.358, 23.581], [4.32, 4.358, 22.11], [3.513, 6.434, 17.987], [8.205, 7.857, 23.585], [8.154, 9.608, 21.628], [10.373, 4.357, 18.292], [5.434, 2.607, 21.824], [2.905, 6.107, 21.626], [5.763, 7.86, 23.636], [3.588, 2.19, 17.723], [0.181, 9.606, 21.823], [10.356, 8.557, 14.252], [4.322, 0.857, 22.107], [6.908, 9.607, 23.214], [5.434, 6.109, 21.822], [4.967, 3.752, 11.264], [1.385, 1.103, 19.664], [5.222, 0.806, 18.205], [1.258, 9.818, 14.596], [0.846, 6.171, 17.988], [6.629, 4.53, 13.291], [8.733, 5.551, 17.764], [1.346, 2.731, 14.292], [7.309, 5.77, 16.688], [2.669, 4.886, 15.807], [6.513, 3.158, 14.519], [7.414, 7.407, 16.28], [7.934, 5.42, 12.553], [8.241, 2.144, 14.73], [2.462, 2.949, 15.893], [1.914, 0.667, 12.879], [4.41, 2.684, 15.146], [5.545, 4.308, 18.875], [2.707, 10.003, 11.759], [9.269, 9.669, 17.921], [4.42, 10.062, 11.686], [0.35, 2.401, 11.685]]}, "run_times": ["melt and quench of 2 cells with the learned potential PET-MAD, 64 runs (166 atoms): 2,160 to 4,729 s each on 4 vCPUs (Intel Xeon).", "r²SCAN relaxation, 128 runs (166 atoms): 83 to 837 s each on 16 vCPUs (AMD EPYC, Intel Xeon).", "HSE06 single point, 4 runs (166 atoms): 379 to 714 s each on 16 vCPUs (AMD EPYC, Intel Xeon)."]}